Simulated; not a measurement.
{"material": "amorphous As₈Te₈₄Se₈", "family": "selector and phase-change alloys", "design": {"base": "Te", "second": "Se", "second_percent": 8, "third": "As", "third_percent": 8, "fourth": null, "fourth_percent": 0}, "nominal_atomic_percent": {"As": 8.0, "Se": 8.0, "Te": 84.0}, "method": "One cell of this glass. A learned potential (a NEP) made a melt of about 100 atoms at 1400 K. The DFT code then cooled it on r²SCAN+rVV10's own forces, from 1200 to 300 K at 14 K/ps under 0.3 GPa, at Γ, with large-core PAW datasets, a cutoff of 300 eV, a smearing of 0.15 eV, steps of 10 fs and a loose convergence of the electrons. It then relaxed the atoms and the volume at 0 K, with its usual datasets. One cell's values scatter about the glass's. The load was chosen to bring six trial glasses near their measured densities when a learned potential cooled them. So fast a quench leaves more disorder than a real glass has, and the composition may really crystallise or unmix. The DFT code calculated the cells in r²SCAN+rVV10 at Γ, without spin. A cell counts as relaxed if no force is over 0.15 eV/Å. A learned potential proposes how the ions follow a strain or a field, and directions in which it slides are pinned. That can leave one cell's modulus a fifth too high. The moduli are Voigt's averages, an upper bound. Neighbours are counted within 0.4 Å of the sum of their covalent radii but not across four-membered rings, and their means are over the atoms. The mean bond length averages each kind of bond's median. The formation energy is from the elements' crystals, in the same build and at the same cutoff but on their own k-meshes, with no correction. The electrons' responses are plain r²SCAN's. ε∞ and the Born charges are by perturbation theory, on a shifted 2×2×2 mesh. The spectrum is the DFT code's, of independent electrons on a 2×2×2 mesh, with the empty bands raised by HSE06's shift. Tauc's line is fitted where α is 100,000 to 400,000 per cm. The index is at 1550 nm, from that spectrum alone. The index leaves out the defects' absorption, below the Tauc gap or under 0.25 eV in r²SCAN. From that cut up to the foot of the range of Tauc's fit, or to 0.2 eV above the cut if that is higher, ε₂ is capped by a curve of Tauc's form, (1 − cut/E)², which is scaled to meet the spectrum there, so that ε₂ falls to zero with no step. That shape is a choice. The cut, and the share of ε₂ that the cap keeps, are the whole glass's. A nearly gapless cell's index can be a fifth from the others'. In plain r²SCAN this cell's gap is 0.64 eV at Γ, but 0.51 eV on the spectrum's mesh, so a gap at Γ overstates its band gap.", "check_against_measurements": "None of these values has been checked against measurements.", "atoms_in_the_cell": {"As": 8, "Se": 8, "Te": 84}, "density_g_per_cm3": 5.556, "youngs_modulus_gpa": null, "mean_coordination": 2.24, "mean_bond_length_angstrom": 2.757, "formation_energy_ev_per_atom": 0.105, "static_dielectric_constant": 36.572, "refractive_index": 4.613, "tauc_gap_ev": 0.665, "bulk_modulus_gpa": null, "shear_modulus_gpa": null, "electronic_dielectric_constant": 17.66, "hse06_gap_between_levels_at_gamma_ev": 0.909, "failures": [], "structure_relaxed_by_dft": {"cubic_cell_side_angstrom": 15.286, "positions_angstrom": {"As": [[6.15, 8.897, 9.718], [0.993, 6.533, 8.73], [6.223, 5.959, 1.019], [1.223, 3.82, 5.74], [5.296, 13.271, 12.008], [6.132, 11.341, 4.52], [12.9, 2.75, 11.779], [1.586, 12.913, 12.456]], "Se": [[11.588, 4.312, 12.999], [7.089, 9.494, 5.777], [1.483, 2.052, 7.356], [0.465, 12.282, 14.571], [13.06, 10.816, 2.005], [10.518, 3.336, 5.97], [6.735, 12.063, 10.377], [1.931, 11.226, 0.765]], "Te": [[0.87, 12.488, 7.971], [5.569, 10.942, 0.326], [13.708, 10.197, 6.212], [10.197, 11.408, 7.371], [4.45, 2.151, 11.013], [12.103, 14.056, 3.729], [4.949, 8.111, 6.592], [5.052, 2.391, 0.239], [3.939, 1.762, 4.456], [6.916, 1.062, 11.636], [9.285, 3.094, 12.134], [1.797, 14.537, 9.601], [10.188, 3.007, 9.404], [10.291, 8.655, 8.213], [4.129, 14.507, 7.946], [13.366, 13.435, 8.103], [3.714, 9.015, 2.479], [10.131, 14.541, 6.703], [6.271, 2.603, 7.584], [6.99, 6.901, 8.179], [12.624, 10.644, 13.478], [0.584, 8.444, 6.004], [7.711, 3.223, 0.31], [2.504, 8.736, 9.164], [14.892, 2.436, 9.078], [5.645, 0.331, 2.823], [12.941, 12.351, 10.756], [7.929, 14.995, 4.762], [8.567, 0.539, 0.038], [6.652, 5.776, 12.457], [2.678, 5.731, 6.845], [0.984, 8.366, 13.089], [2.18, 13.654, 4.431], [13.84, 3.513, 0.4], [3.751, 6.553, 0.08], [15.225, 5.887, 12.532], [12.898, 0.88, 7.943], [0.661, 0.595, 3.611], [0.488, 9.868, 10.822], [1.764, 4.904, 10.688], [15.014, 2.213, 13.211], [11.418, 0.553, 12.36], [10.664, 1.116, 3.049], [12.236, 7.314, 0.668], [14.171, 4.783, 6.439], [10.165, 12.015, 13.64], [9.172, 6.503, 3.658], [0.953, 3.54, 1.748], [9.74, 12.23, 1.045], [11.7, 5.336, 9.278], [8.97, 13.28, 10.61], [12.563, 2.689, 4.489], [3.639, 11.246, 12.251], [3.84, 4.084, 13.637], [7.056, 4.213, 5.559], [4.52, 7.411, 11.198], [11.276, 0.898, 0.033], [12.07, 8.337, 12.09], [2.96, 15.053, 13.323], [3.882, 11.764, 7.917], [14.17, 14.583, 1.947], [12.783, 8.87, 9.447], [6.425, 7.554, 3.134], [13.957, 14.556, 12.184], [7.436, 7.507, 14.582], [9.549, 11.006, 4.691], [8.914, 6.638, 11.012], [6.695, 13.114, 14.226], [6.528, 13.194, 6.377], [2.039, 0.105, 0.606], [10.655, 5.84, 6.657], [10.685, 8.767, 3.153], [4.677, 4.369, 4.048], [14.482, 8.733, 1.434], [14.395, 11.713, 4.019], [1.801, 6.171, 2.137], [3.588, 10.653, 4.945], [8.146, 9.305, 11.362], [5.386, 4.457, 9.537], [8.041, 10.08, 1.546], [12.324, 5.013, 2.475], [8.484, 0.099, 8.887], [3.462, 13.173, 1.893], [14.383, 6.677, 4.328]]}}, "notes_on_the_results": {"why_null": "Values of youngs_modulus_gpa, bulk_modulus_gpa and shear_modulus_gpa that aren't known to be sound are left out."}, "run_times": ["melt and quench on a learned NEP in LAMMPS, and an anneal on PET-MAD-S 1.6, of which only 4 hot melts are used here, 6 runs (100 atoms): 838 to 1,147 s each on 4 vCPUs (AMD EPYC).", "r²SCAN+rVV10 dynamics in the DFT code, for one of a quench's four stages, 16 runs (100 atoms): 171 to 291 s each on one H100.", "r²SCAN+rVV10 relaxation, 4 runs (100 atoms): 254 to 805 s each on 8 vCPUs (Intel Xeon).", "r²SCAN optical spectrum and HSE06 levels in the DFT code, 4 runs (100 atoms): 141 to 553 s each on 16 vCPUs (AMD EPYC, Intel Xeon).", "r²SCAN+rVV10 elastic constants in the DFT code, with the ions' moves proposed by the learned potential PET-MAD-S 1.6, 3 runs (100 atoms): 373 to 447 s each on 16 vCPUs (AMD EPYC).", "r²SCAN response to a field in the DFT code, 3 runs (100 atoms): 24 to 38 s each on one H100.", "r²SCAN+rVV10 force constants in the DFT code, along moves proposed by the learned potential PET-MAD-S 1.6, 2 runs (100 atoms): 202 to 240 s each on 16 vCPUs (AMD EPYC, Intel Xeon).", "elastic constants in the DFT code, with no result: 158 s on 16 vCPUs (Intel Xeon).", "r²SCAN+rVV10 force constants in the DFT code, with no result: 148 s on 16 vCPUs (AMD EPYC)."]}